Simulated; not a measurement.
{"formula": "Co2Rh5Pt5", "space_group": "C2/m", "property": "magnetocrystalline anisotropy and orbital moments", "method": {"name": "r²SCAN with spin–orbit coupling, in the projected form, by second variation, summed by tetrahedra", "program": "dft", "known_error": "On 20 ferromagnetic metals in our tests, given their measured structures and orders, it had the measured easy direction for 16 and the anisotropy constant within a factor of two for 10, but another order can reverse its sign. r²SCAN has no unique form for spins that can tilt. On 60 random magnets with small cells, in the DFT code but with smearing, older PAW data and coarser k-meshes, the spin–orbit part in its multicollinear form, which we trust less, differed from the projected form's by a median of 21%, and had the other sign for 6. In the projected form, second variation came within 10% of self-consistent runs for 56 of the 58 of those that had both."}, "notes": ["The anisotropy field is 2K/M, the magnetic hardness is √(K/μ₀M²), and the bound on the energy product is for a coercivity as large as that field.", "With so heavy an element, second variation can be a third off a self-consistent result.", "The anisotropy is for 0 K, and includes the dipolar energy. We haven't tested the orbital moments against measurements.", "An element's sites are numbered as they come in the structure.", "The remaining notes are on the crystal's structure and ground state.", "r²SCAN puts the magnetic metals Cr, Fe and Co too low in energy beside many of their compounds, so one that has been made can seem unstable, most of all where that element is among its competing phases.", "r²SCAN can give a metal moments that are too large, or that the real one lacks, and can choose the wrong order."], "values": {"anisotropy_constant_MJ_per_m3": 1.02, "anisotropy_energy_meV_per_magnetic_atom": 0.54, "easy_axis": "[1 0 0.90]", "hard_axis": "[1 0 −4]", "direction_is_clear_of_the_k_point_error": true, "anisotropy_field_T": 4.1, "magnetic_hardness_parameter": 1.82, "bound_on_the_energy_product_kJ_per_m3": 77, "spin_magnetisation_T": 0.62, "orbital_moments_μB": {"spins along [1 0 0.90]": {"Co": 0.066, "Rh1": 0.05, "Rh2": 0.042, "Rh3": 0.036, "Pt1": 0.052, "Pt2": 0.038, "Pt3": 0.066}, "spins along b": {"Co": 0.077, "Rh1": 0.058, "Rh2": 0.051, "Rh3": 0.052, "Pt1": 0.028, "Pt2": 0.051, "Pt3": 0.063}}}, "structure": {"cell": {"a": 11.429, "b": 3.841, "c": 8.592, "beta": 116.05}, "sites": [["Co", "4i", 0.0843, 0, 0.7507], ["Rh", "2a", 0, 0, 0], ["Rh", "4i", 0.1675, 0, 0.5029], ["Rh", "4i", 0.2565, 0, 0.255], ["Pt", "2d", 0, 0.5, 0.5], ["Pt", "4i", 0.3324, 0, -0.0015], ["Pt", "4i", 0.4194, 0, 0.7485]], "relaxed_in": "r²SCAN", "starting_structure": "a calculated one from the Alexandria database"}, "ground_state": {"method": "r²SCAN", "program": "dft", "energy_above_hull_meV_per_atom": 25, "magnetic_order": "ferromagnetic"}, "notes_on_the_results": {"notes": ["Spin–orbit coupling is added to the collinear state by second variation. In r²SCAN the spin moments within atomic spheres are Co 2.31, Rh1 0.69, Rh2 0.67, Rh3 0.68, Pt1 0.26, Pt2 0.26, Pt3 0.33 μB. The magnetic atoms are taken to be those of Co.", "The easiest direction is [1 0 0.90]. Spins along b cost 0.54 meV per magnetic atom more, and along [1 0 −4], the hardest, 2.59. The barrier between the first two is K = 1.02 MJ/m³, to within about 0.17 from the k-points and how they are summed.", "In meV per magnetic atom, the energy along b less that along [1 0 0.90] is made of +0.47 from spin–orbit coupling in second variation with smearing, +0.07 from removing the smearing and +0.00 from the dipolar fields between the atoms (without a sample's shape). Half the change in each element's spin–orbit energy is Co −0.18, Rh +0.16, Pt +0.31. That splits what two elements cause together equally between them, and would add up to the first part if second order were exact. Here the shares add up to +0.29, which is far from it, so they are at best a rough guide to which element causes the anisotropy.", "Orbital moments are means over a site's atoms, projected on orthogonalised (Löwdin) atomic orbitals, in second variation, and positive where parallel to the atom's spin.", "The dipolar part is summed over the spin density of the run without spin–orbit coupling. It leaves out each atom's field on itself, taking an atom to be all the points that lie nearest to it.", "In its projected form, r²SCAN sees the spin density only along the direction that is being tested, so a tilt of the spins away from that direction has no exchange field.", "The finest k-mesh has 6,480 points. The directions' energies are summed on it by tetrahedra, which have no smearing but converge more slowly with the k-mesh. The density, the spin and orbital moments and the elements' shares have a Gaussian smearing of 0.1 eV. The PAW data and the cutoff, of 627 eV, are the defaults of the DFT code."]}, "run_times": {"this_property": ["r²SCAN single point (12 atoms, 240 k-points, spin-polarised): 80 s on 8 vCPUs (Intel Xeon).", "NumPy and SciPy, dipolar sum over the spin density: 13 s on 8 vCPUs (Intel Xeon).", "r²SCAN single point with force-theorem magnetic anisotropy, continued from the converged state, 2 runs (12 atoms, 240 k-points, spin-polarised): 9.3 min (1,920-point k-mesh for the non-self-consistent bands) and 21 min (6,480-point k-mesh for the non-self-consistent bands) on 8 vCPUs (Intel Xeon).", "Together these used 4.3 vCPU-hours."]}}